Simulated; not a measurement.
{"formula": "MnSi", "space_group": "P2_13", "property": "each d shell's own U and V, and the gap and moments with them", "method": {"name": "linear response for U and V in r²SCAN, starting from the crystal as relaxed in r²SCAN", "program": "dft", "settings": {"element": "Mn"}, "run_in": "r²SCAN+U", "as_run": ["The DFT code calculated U by linear response in r²SCAN, from small finite shifts of the levels, in the ground state's magnetic order and with no atom moved, and repeated that until U was self-consistent."], "by_quantity": ["band gap, spin moment of Mn: r²SCAN with its own U and V; with U alone"], "in_general": "U, the repulsion within a d shell, and V, that with the ligands' p shells, come from their occupations' response to shifted levels, self-consistently in r²SCAN, on the ground state's structure and magnetic order. A U belongs to its functional and orbitals, here the 2+ ions'. Gaps missed measured ones by 0.4 eV on average in chlorides, bromides and chalcogenides, and 1 in oxides. MnF₂'s is over 3 eV too narrow. The DFT code calculates the states, their responses and each U and V. Our own scripts take means, gaps and orbitals' shares from its outputs, and the middle of any V that it gives only as a range.", "caveats": ["A U is meant for localised electrons, and where the d bands are wide, as in most alloys, it may make a gap or a moment worse. Our tests against measured gaps had only oxides, chalcogenides and halides.", "U and V are calculated, but the orbitals on which they act were chosen here partly for giving gaps nearer to some measured ones, perhaps including this crystal's."]}, "notes": ["A U is meant for localised electrons, and where the d bands are wide, as in most alloys, it may make a gap or a moment worse. Our tests against measured gaps had only oxides, chalcogenides and halides."], "values": {"mean_U_by_linear_response_in_r²SCAN_in_eV": 4.8, "mean_V_to_the_ligands_by_linear_response_in_r²SCAN_in_eV": null, "band_gap_by_r²SCAN+U+V_in_eV": "0 (with U alone)", "band_gap_by_r²SCAN+U_with_its_own_U_and_no_V_in_eV": 0, "largest_moment_of_an_atom_by_r²SCAN+U+V_in_μB": "3.42 (with U alone)"}, "structure": {"cell": {"a": 4.556}, "sites": [["Mn", "4a", 0.1109, 0.1109, 0.1109], ["Si", "4a", 0.4047, 0.4047, 0.4047]], "relaxed_in": "r²SCAN", "starting_structure": "a measured one from the Crystallography Open Database"}, "notes_on_the_results": {"notes": ["The DFT code calculated U by linear response in r²SCAN, from small finite shifts of the levels, in the ground state's magnetic order and with no atom moved, and repeated that until U was self-consistent.", "U: Mn 4.80 eV. The term between neighbours, V, is calculated here only for bonds to C, N, P, As, Sb, O, S, Se, Te, F, Cl, Br or I, and these atoms have none.", "Raising the d levels of one Mn atom drives electrons out of its shell at 0.443 per eV with the potential held, and at 0.142 once the other electrons have responded. U is roughly the difference of those two rates' reciprocals.", "Occupations of the natural d orbitals, out of 1: Mn, 5.61 electrons, majority 0.95 × 2, 0.92 × 3 and minority 0.22 × 2, 0.18, 0.16 × 2.", "Band gap: U and plain r²SCAN both give none.", "Moments within atomic spheres, with U and without it, in turn: Mn 3.42 and 2.18 μB.", "Within 0.3 eV of the Fermi level the states are 56% Mn d and 44% other orbitals. Here d is counted on the 2+ ions' orbitals, and the other orbitals are all the rest, such as s bands and the other cations' empty shells.", "No lower state of the orbitals was searched for."]}, "run_times": {"this_calculation": ["r²SCAN+U self-consistent Hubbard parameters by finite-difference linear response in the cell and a supercell, with ground states and bands (64 atoms, 3×3×3 k-mesh, spin-polarised): 11 min on 60 vCPUs (AMD EPYC)."]}}